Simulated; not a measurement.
{"formula": "Li2Mg2P3O9N", "space_group": "P2_13", "property": "point defect", "of": {"defect": "F on O's site", "site": ["O", "12b", 0.0094, 0.8861, 0.2099]}, "method": {"name": "HSE06 supercell at one k-point, with the atoms held where r²SCAN left them after a search in PBEsol, and corrected for its size", "program": "VASP 6.6.1, with our DFT code for the band gap and the permittivities, and pydefect 0.10.1 for the correction"}, "notes": ["Charges from +3 to −1 were calculated, in a supercell of 68 atoms whose images lie 9.1 Å apart. There, at one mean-value k-point, away from Γ, VASP relaxed 18 defect structures with PBEsol, and then, with r²SCAN, the best at each charge that the defect held. A relaxation stops, often at its first step in the second functional, once it is predicted to gain under 4 meV more in the first or 8 meV in the second, and that gain is counted. One that runs out of steps may have up to 50 meV left. The size correction (after Kumagai and Oba) uses a static permittivity of 6.3. Of three sites it is on the one that is lowest at a charge of +1, by 0.01 and 0.06 eV in PBEsol. Its other charges were started only there, and on another site its levels may differ.", "Only the nearest neighbours are listed, so longer bonds may be left out.", "The remaining notes are on the crystal's structure and ground state.", "The gap in r²SCAN is typically 20 to 30% too narrow, by our tests."], "caution": "Some of these results are doubtful; see the notes after them.", "structure": {"cell": {"a": 9.107}, "sites": [["Li", "4a", 0.0583, 0.0583, 0.0583], ["Li", "4a", 0.8345, 0.8345, 0.8345], ["Mg", "4a", 0.4018, 0.4018, 0.4018], ["Mg", "4a", 0.5806, 0.5806, 0.5806], ["P", "12b", 0.092, 0.2665, 0.347], ["O", "12b", -0.005, 0.6342, 0.1019], ["O", "12b", 0.0094, 0.8861, 0.2099], ["O", "12b", 0.0389, 0.7999, 0.8233], ["N", "4a", 0.2025, 0.2025, 0.2025]], "relaxed_in": "r²SCAN", "starting_structure": "a calculated one from the Open Quantum Materials Database"}, "values": {"host_band_gap_eV": 7.46, "stable_charges": [1, -1], "transition_levels": [{"charges": "+1/-1", "above_valence_band_eV": 4.3, "below_conduction_band_eV": 3.16}]}, "ground_state": {"method": "r²SCAN", "program": "our DFT code", "energy_above_hull_meV_per_atom": 1, "magnetic_order": "none"}, "notes_on_the_results": {"notes": ["VASP then ran HSE06 on three of the defect's structures and on the perfect cell, with the atoms held. Those are the states that were stable in r²SCAN or might become so, and the hybrid hasn't tested any other charge. The valence-band top is the perfect cell's highest level, moved by r²SCAN's step from its k-point to the true top, and the gap of 7.5 eV is HSE06's by our DFT code.", "As the Fermi level rises through the gap, the defect's charge goes from +1 to −1. (+1/−1) lies 4.30 eV above the valence-band top and 3.16 eV below the conduction-band bottom. It takes more than one electron at once (negative U), and there the charge 0 lies 0.80 eV higher.", "Counting from the valence-band top, the study from r²SCAN's energies, in the same gap, has (+1/−1) at 4.25 eV.", "At a charge of +1, it has 1 P at 1.60 Å, where O had 1 P at 1.52 Å, and one Li atom has moved 0.8 Å away from the defect's site. At a charge of −1, it has 2 Li at 1.81 Å and 1 Mg at 1.98 Å, where O had 1 P at 1.52 Å and 1 Mg at 2.04 Å (of which 1 P is now 2.80 Å away), and lies 1.9 Å off the site, and one Li atom has moved 2.1 Å off its site.", "HSE06 often makes so wide a gap too narrow, by a few tenths of an eV or, in the widest, by over 2 eV, so levels may lie further from one edge or both than is given, and one just inside the true gap may be missed."], "on_the_method": {"known_error": "Twenty donors' levels were 0.13 eV from measured ones on average, but the eight deeper than 0.1 eV were 0.3 off and the worst 1.2."}}, "run_times": {"this_property": ["Our DFT code, r²SCAN single point (68 atoms, 3×3×3 k-mesh): 12 s on 16 vCPUs (Intel Xeon).", "Our DFT code, HSE06 single point with band energies (68 atoms, 2×2×2 k-mesh, bands at 1 k-point): 4.1 min on 16 vCPUs (Intel Xeon).", "Our DFT code, r²SCAN single point with band energies (68 atoms, 32 k-points, bands at 4 k-points): 18 s on 16 vCPUs (Intel Xeon).", "Our DFT code, r²SCAN DFPT Γ-point phonons, permittivity and Born charges with their ground state (68 atoms, 3×3×3 k-mesh, further k-points of its own for the field's response): 9.4 min on 16 vCPUs (Intel Xeon).", "pydefect, finite-size charge corrections, 20 runs: 2 to 3 s each on 4 vCPUs, summing to 45 s.", "Its runs, timed or not, include those on the perfect crystal, and the semilocal search for the defect's structures."]}}